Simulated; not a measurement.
{"formula": "La5RuBi2", "space_group": "Pnma", "property": "Mössbauer parameters", "of": {"nucleus": "99Ru"}, "method": {"name": "r²SCAN+rVV10", "program": "dft", "known_error": "In our tests its isomer shifts missed 11 measured ones by 0.06 mm/s on average, of a range of 1.9."}, "notes": ["The parameters are for atoms at rest. Velocities are for the γ ray of 89.4 keV. The coupling is eQVzz, for the excited level's tabulated quadrupole moment Q of +231 mb (Stone, IAEA, INDC(NDS)-0833, 2021).", "The isomer shift is against Ru metal, from the density at the nucleus by a straight line that is fitted to the measured shifts of 11 sites. Four of those are complex ions, which we calculated in salts of our own choice. We haven't compared this nucleus's calculated couplings with measured ones.", "Spin–orbit coupling is left out, which can move the gradients at and beside Bi. In our tests it moved some heavy elements' by next to nothing, and Bi's in Bi₂Se₃ by over half."], "structure": {"cell": {"a": 12.963, "b": 9.269, "c": 8.448}, "sites": [["La", "4c", 0.0036, 0.25, 0.0428], ["La", "4c", 0.1949, 0.25, 0.6156], ["La", "4c", 0.3029, 0.25, 0.1438], ["La", "8d", 0.0617, 0.5331, 0.3154], ["Ru", "4c", 0.0136, 0.25, 0.4242], ["Bi", "8d", 0.1741, 0.0075, 0.9192]], "relaxed_in": "r²SCAN+rVV10", "starting_structure": "a calculated one from the Alexandria database"}, "values": {"sites": {"Ru": {"isomer_shift_mm_per_s": 0.3, "quadrupole_coupling_mm_per_s": -0.63, "Vzz_1e21_V_per_m2": -8.16, "asymmetry": 0.2, "Vzz_axis": "at 80° to its shortest bond (to La)"}}}, "ground_state": {"method": "r²SCAN+rVV10", "program": "dft", "energy_above_hull_meV_per_atom": 0, "magnetic_order": "none"}, "notes_on_the_results": {"notes": ["By Löwdin's projections, Ru's d orbitals hold 7.45 electrons, and dxy + dx²−y² − (dxz + dyz)/2 − dz² is −0.04, with z along the axis of Vzz. These counts move charge from anions to cations, so they compare only between sites with like neighbours, and to about 0.03 electron. A positive imbalance makes Vzz more positive, but uneven p orbitals, which aren't counted, often outweigh it."]}, "run_times": {"this_property": ["r²SCAN+rVV10 single point with electric field gradients, 2 runs (32 atoms): 54 s (72 k-points) and 62 s (96 k-points) on 16 vCPUs (Intel Xeon).", "r²SCAN+rVV10 single point (32 atoms, 96 k-points): 2.3 min on 16 vCPUs (Intel Xeon).", "Together these used 68 vCPU-minutes."]}}